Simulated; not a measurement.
{"formula": "Y2SnTe4", "space_group": "C2/m", "property": "spin–orbit splittings at the band edges", "method": {"name": "r²SCAN with spin–orbit coupling", "program": "dft", "known_error": "In our tests on 11 semiconductors with no atom heavier than tellurium, r²SCAN's split-off energies were typically 5% under the measured ones (in Carrier and Wei, arXiv:cond-mat/0403409), while its gaps are usually too narrow, and its spin splittings have had only one test against measurement (Sakano et al., arXiv:1205.3005)."}, "notes": ["The bands, and so the gap, were made self-consistent with spin–orbit coupling, with no atom moved.", "The crystal has an inversion, which with time reversal keeps every level twofold, so no band's spins are split.", "Coordinates of k are in the reciprocal axes of the conventional cell.", "The remaining notes are on the crystal's structure and ground state.", "Without spin–orbit coupling, a narrow gap in r²SCAN+rVV10 of a compound of Sb, Te, Hg or Tl can be too wide as well as too narrow."], "structure": {"cell": {"a": 16.38, "b": 4.383, "c": 7.599, "beta": 115.83}, "sites": [["Y", "4i", 0.2619, 0, 0.2768], ["Sn", "2a", 0, 0, 0], ["Te", "4i", 0.1236, 0, 0.4558], ["Te", "4i", 0.3628, 0, 0.0177]], "relaxed_in": "r²SCAN+rVV10", "starting_structure": "a calculated one from the Alexandria database"}, "values": {"r²SCAN_gap_without_the_coupling_eV": 0.64, "r²SCAN_gap_with_the_coupling_eV": 0.55, "valence_top_at": "zone-boundary point k = (1, 0, 0)", "conduction_bottom_at": "zone-boundary point k = (0.5, 0.5, −0.5)", "valence_spin_splitting_meV": 0, "valence_spin_splitting_coefficient_α_eV_Å": 0, "conduction_spin_splitting_meV": 0, "conduction_spin_splitting_coefficient_α_eV_Å": 0}, "ground_state": {"method": "r²SCAN+rVV10", "program": "dft", "energy_above_hull_meV_per_atom": 55, "magnetic_order": "none"}, "notes_on_the_results": {"notes": ["Without the coupling, the valence edge at the zone-boundary point k = (1, 0, 0) has three levels within 738 meV. With it, the second pair of levels there lies 493 meV lower than the first, and the third 1.14 eV lower. The closest fit to one threefold level has a split-off energy of 748 meV. That doesn't count as a value, since levels so far apart may be unrelated, and fit by chance.", "Without the coupling, the conduction edge isn't a threefold level that lies clear of the other bands, so it gets no split-off energy."]}, "run_times": {"this_property": ["r²SCAN single point, 2 runs (7 atoms): 14 s (48 k-points) and 14 s (160 k-points) on 4 vCPUs (AMD EPYC).", "r²SCAN single point with band energies (7 atoms, 96 k-points, bands at 157 k-points): 9 s on 16 vCPUs (AMD EPYC).", "r²SCAN single point with band energies, 3 runs (7 atoms, 96 k-points): from 12 s (bands at 11 k-points) to 20 s (bands at 48 k-points) on 4 vCPUs (AMD EPYC), summing to 47 s.", "r²SCAN+SOC single point with band energies (7 atoms, 60 k-points, with a search for the band edges over many further k-points): 15 s on 16 vCPUs (AMD EPYC).", "Together these used 11 vCPU-minutes."]}}